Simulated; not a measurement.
{"formula": "Sr2YCu4O8", "space_group": "Cmmm", "property": "band gap", "method": {"name": "HSE06, without phonons or spin–orbit coupling", "program": "dft", "known_error": "In our tests HSE06 left no gap in two magnets that are measured to have one of about 1 eV or more."}, "notes": ["The calculation keeps the crystal's symmetry, so it could miss a gap that needs orbitals or charges to order, or atoms to pair.", "The remaining notes are on the crystal's structure and ground state.", "Without a U, r²SCAN can turn an insulating oxide or halide with moments into a metal.", "r²SCAN can give a metal moments that are too large, or that the real one lacks, and can choose the wrong order."], "caution": "Some of these results are doubtful; see the notes after them.", "structure": {"cell": {"a": 3.838, "b": 26.408, "c": 3.743}, "sites": [["Sr", "4i", 0, 0.1351, 0], ["Y", "2a", 0, 0, 0], ["Cu", "4j", 0, 0.2871, 0.5], ["Cu", "4j", 0, 0.4368, 0.5], ["O", "4i", 0, 0.4459, 0], ["O", "4j", 0, 0.0553, 0.5], ["O", "4j", 0, 0.2158, 0.5], ["O", "4j", 0, 0.3558, 0.5]], "relaxed_in": "r²SCAN", "starting_structure": "a calculated one, made by putting other elements into a structure from the Materials Project or the Crystallography Open Database and relaxing it with the learned potential PET-OMat"}, "values": {"band_gap_eV": 0.0, "sizes_of_the_largest_moments_within_atomic_spheres_μB": {"Cu": 0.7}}, "ground_state": {"method": "r²SCAN", "program": "dft", "energy_above_hull_meV_per_atom": 19, "band_gap_eV": 0.0, "magnetic_order": "antiferromagnetic"}, "notes_on_the_results": {"notes": ["The bands touch, cross or nearly do, so any gap is under 0.05 eV.", "The band edges aren't followed once the gap has closed, so how far the bands overlap or have crossed is unknown.", "HSE06's run for the gap ends with other moments than the ground state's: the net moment per formula unit goes from 0.00 to 1.00 μB and the moment on one Cu goes from 0.04 to 0.53 μB."]}, "run_times": {"this_property": ["HSE06 single point with band energies (30 atoms, 48 k-points, bands at 5 k-points, spin-polarised): 5.1 min on 32 vCPUs (AMD EPYC).", "PBEsol+U single point, 2 runs (30 atoms, 9 k-points, spin-polarised): 14 to 18 s each on 4 vCPUs (AMD EPYC).", "PBEsol+U search for the lowest filling of the orbitals (30 atoms, 9 k-points, spin-polarised, light settings): 47 s on 4 vCPUs (AMD EPYC).", "HSE06 single point with band energies (30 atoms, 48 k-points, bands at 5 k-points, spin-polarised): 87 min on 32 vCPUs (AMD EPYC).", "Together these used 49 vCPU-hours."]}}